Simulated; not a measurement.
{"formula": "K4BeAs2", "space_group": "R-3m", "property": "Seebeck coefficient against doping and temperature", "of": {"carriers": "electrons"}, "method": {"name": "Boltzmann equation at a constant relaxation time, on r²SCAN's bands with spin–orbit coupling and without rVV10", "program": "The DFT code and BoltzTraP2 26.3.1", "known_error": "In our only tests with gaps over 1 eV in r²SCAN, on three oxides and TiCoSb, whose gaps reach 2.2 eV, it fell short of all 14 measured coefficients, typically by a third. Our checks add no k-points between the lines that a note describes, so a value can occasionally be off by several times what they show, above all where many bands cross near an edge, as in a supercell."}, "notes": ["Each mass is that of one parabolic band with as many electrons and the same conductivity or Seebeck coefficient.", "The values without an axis are for grains of all orientations side by side.", "While one sign of carrier conducts, the coefficient depends on how the relaxation time changes with energy, and not on its length. The second set of values has scattering in proportion to the density of states, which in doped crystals missed measurements by more, nearly always falling short, and sometimes had the wrong sign.", "The highest power factor is sought among the dopings of 10¹⁷ to 10²¹ per cm³ that give the coefficient the carriers' own sign, and leave the Fermi level within 0.5 eV of the gap.", "Doping only moves the Fermi level in the static crystal's bands, which is crude at 10²¹ per cm³. Phonon drag and polarons are left out, and whether the crystal can be so doped or so heated isn't calculated.", "The remaining notes are on the crystal's structure and ground state.", "The gap in r²SCAN+rVV10 is typically 20 to 30% too narrow, by our tests."], "caution": "Some of these results are doubtful; see the notes after them.", "values": {"net_doping_per_cm3": [1e+18, 1e+19, 1e+20, 1e+21], "seebeck_coefficient_microvolt_per_K": {"300 K": [-336, -154, -42, null], "600 K": [-427, -234, -82, null], "900 K": [-481, -286, -117, null]}, "seebeck_coefficient_with_scattering_by_density_of_states_microvolt_per_K": {"300 K": [-291, -116, -23, null], "600 K": [-377, -188, -48, null], "900 K": [-428, -234, -72, null]}, "seebeck_coefficient_by_axis_microvolt_per_K": {"a": {"300 K": [-336, -154, -42, null], "600 K": [-426, -234, -81, null], "900 K": [-479, -285, -115, null]}, "c": {"300 K": [-337, -155, -43, null], "600 K": [-428, -236, -84, null], "900 K": [-483, -288, -121, null]}}, "conductivity_over_relaxation_time_1e18_per_ohm_m_s": {"300 K": [0.094, 0.92, 8.2, null], "600 K": [0.09, 0.89, 8.1, null], "900 K": [0.086, 0.85, 7.8, null]}, "conductivity_over_relaxation_time_by_axis_1e18_per_ohm_m_s": {"a": {"300 K": [0.095, 0.93, 8.3, null], "600 K": [0.091, 0.89, 8.1, null], "900 K": [0.086, 0.85, 7.8, null]}, "c": {"300 K": [0.091, 0.9, 8.2, null], "600 K": [0.088, 0.87, 8.1, null], "900 K": [0.085, 0.84, 7.9, null]}}, "undoped_seebeck_coefficient_microvolt_per_K": {"900 K": -676}, "undoped_seebeck_coefficient_with_scattering_by_density_of_states_microvolt_per_K": {"900 K": -693}, "undoped_seebeck_coefficient_by_axis_microvolt_per_K": {"a": {"900 K": -648}, "c": {"900 K": -735}}, "undoped_conductivity_over_relaxation_time_1e18_per_ohm_m_s": {"900 K": 0.0041}, "undoped_conductivity_over_relaxation_time_by_axis_1e18_per_ohm_m_s": {"a": {"900 K": 0.0042}, "c": {"900 K": 0.0039}}, "undoped_carriers_of_each_sign_per_cm3": {"900 K": 4.6e+16}, "fermi_level_above_the_conduction_band_bottom_eV": {"300 K": [-0.03, 0.04, 0.25, null], "600 K": [-0.12, 0.01, 0.24, null], "900 K": [-0.24, -0.05, 0.22, null]}, "conductivity_mass_in_electron_masses": {"300 K": [0.3, 0.31, 0.34, null], "600 K": [0.31, 0.32, 0.35, null], "900 K": [0.33, 0.33, 0.36, null]}, "seebeck_mass_in_electron_masses": {"300 K": [0.29, 0.29, 0.31, null], "600 K": [0.3, 0.3, 0.31, null], "900 K": [0.3, 0.3, 0.31, null]}, "highest_power_factor_over_relaxation_time_1e10_W_per_m_K2_s": {"300 K": 2.2, "600 K": 6.1, "900 K": 11}, "doping_at_that_power_factor_per_cm3": {"300 K": 1e+19, "600 K": 4e+19, "900 K": 7e+19}, "seebeck_coefficient_at_that_power_factor_microvolt_per_K": {"300 K": -133, "600 K": -134, "900 K": -136}, "gap_of_these_bands_eV": 1.34}, "structure": {"cell": {"a": 5.631, "c": 25.733}, "sites": [["K", "6c", 0, 0, 0.2085], ["K", "6c", 0, 0, 0.3756], ["Be", "3a", 0, 0, 0], ["As", "6c", 0, 0, 0.0803]], "relaxed_in": "r²SCAN+rVV10", "starting_structure": "a measured one from the Crystallography Open Database"}, "ground_state": {"method": "r²SCAN+rVV10", "program": "dft", "energy_above_hull_meV_per_atom": 0, "magnetic_order": "none"}, "notes_on_the_results": {"notes": ["The bands have a gap of 1.34 eV, against a gap of 1.38 eV without spin–orbit coupling.", "Within 0.3 eV of their bottom, the conduction bands have minima at Γ (one valley).", "The sums count the calculated bands' states within 1.2 eV of the band edges, with BoltzTraP2's limit on the Fermi function's argument (fd._FD_XMAX) set to 60. For the second set, our script finds the mean squared velocity at each energy in bins of 0.005 meV, on up to eight randomly shifted k-meshes.", "BoltzTraP2 interpolated the bands from 271 k-points that symmetry leaves distinct, and misses further points near the edges by about 1 meV. The crystal's lattice planes lie up to 8.6 Å apart, so each k-point near a band edge was put on a line of 16 across the zone, at right angles to those planes. As a check, the sums were repeated with lines of half as many, and with a Fourier series that is smoother from one line to the next, each time with other random shifts. That changes the given tables of Seebeck coefficients and conductivities by 1% or less, with a coefficient's size taken as at least 86 μV/K and at most 500.", "The undoped values hang on the gap, and the coefficient above all on the assumption that electrons and holes have the same relaxation time. At 900 K they hold only for a perfect crystal, since a real one's defects can outnumber so few carriers. At 300 and 600 K so few carriers cross the gap that they aren't given.", "A null Seebeck coefficient at one doping is where the Fermi level would lie over 0.5 eV beyond the gap, which wasn't calculated."]}, "run_times": {"this_property": ["r²SCAN single point, 2 runs (7 atoms): 5 s (49 k-points) and 6 s (196 k-points) on 4 vCPUs (AMD EPYC).", "r²SCAN single point with band energies, 2 runs (7 atoms, 49 k-points): 6 s (bands at 20 k-points) and 8 s (bands at 36 k-points) on 4 vCPUs (AMD EPYC).", "r²SCAN+SOC single point with band energies, 3 runs (7 atoms, 49 k-points): from 8 s (bands at 22 k-points) to 18 s (bands at 73 k-points) on 16 vCPUs (Intel Xeon), summing to 38 s.", "r²SCAN+SOC single point with band energies (7 atoms, 49 k-points, bands at 178 k-points): 54 s on 4 vCPUs (Intel Xeon).", "BoltzTraP2, band interpolation and Boltzmann transport, 3 runs (7 atoms, 6 bands): from 11 s to 14 s (both of those: 271 irreducible k-points) on 4 vCPUs (AMD EPYC), summing to 38 s.", "BoltzTraP2, band interpolation and search for valleys (7 atoms, 6 bands, 99 irreducible k-points): 2 s on 4 vCPUs (AMD EPYC).", "Together these used 18 vCPU-minutes."]}}